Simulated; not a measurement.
{"formula": "Na3ScNp2Se6", "space_group": "C2/m", "property": "refractive index and optical absorption", "method": {"name": "r²SCAN+rVV10 by independent particles, moved to HSE06's gap, without excitons, local fields, phonons or spin–orbit coupling", "program": "dft", "known_error": "We have no test on magnets, and in our tests on 54 other crystals with direct gaps over 1.2 eV, it missed the refractive index measured below the gap by 3% on average."}, "notes": ["In a magnet one shift for all transitions is crude, and those within an ion's own shell, which colour many such crystals, are missing. With Np, spin–orbit coupling could lower the edge by anything from almost nothing to about 1.2 eV, and no value from this spectrum is corrected for that. If p, d or f levels of Np form a band edge, spin–orbit coupling mixes them, which can brighten a weak or forbidden transition, though not one that parity forbids, and can shrink the spread between polarisations. r²SCAN+rVV10 misplaces the f levels of Np, so the transitions from or to them are unreliable.", "Spin–orbit coupling, which is left out, splits a partly filled f shell, and may change the gap and this spectrum markedly.", "The onsets share the error of HSE06's gap. We have no test on such magnets, and in our tests on four magnetic dioxides of actinides HSE06 missed the measured gap by 0.3 eV on average.", "Coordinates of k are in the reciprocal axes of the conventional cell.", "The remaining notes are on the crystal's structure and ground state.", "A partly filled 5f shell has several states in r²SCAN, and a calculation can end in one that is up to 0.1 eV per atom above the lowest, with another gap and another ranking of the magnetic orders.", "The ground state's moments on neptunium are the spins alone, without the orbital moments that spin–orbit coupling brings. The real moments on neptunium, and their order, may be quite different, or they may vanish.", "r²SCAN puts the filled 5f levels of neptunium too high and the empty ones too low, so the real gap may be much wider than r²SCAN's.", "With spin–orbit coupling a gap in r²SCAN+rVV10 is usually too narrow, so it needn't be nearer the real one than the gap without.", "r²SCAN+rVV10 can choose the wrong magnetic order, or give one to a crystal that really has none."], "caution": "The crystal's structure or ground state is in some doubt; see the notes after the results.", "values": {"refractive_index_at_long_wavelengths": 2.62, "electronic_permittivity": 6.84, "refractive_index_at_589_nm": 3.03, "refractive_index_at_589_nm_by_polarisation": {"perpendicular to the ab plane": 2.48, "along a": 3.29, "along b": 3.34}, "birefringence_at_long_wavelengths": 0.469, "birefringence_at_589_nm": 0.865, "abbe_number": null, "onset_of_direct_absorption_at_1_per_μm_eV": 1.7, "onset_above_band_gap_eV": 0.35, "onset_of_direct_absorption_at_10_per_μm_eV": 1.85, "direct_absorption_at_589_nm_per_μm": 19, "efficiency_of_an_ideal_solar_cell_0.5_μm_thick_by_direct_absorption_percent": 21.5}, "structure": {"cell": {"a": 7.164, "b": 12.412, "c": 7.237, "beta": 109.36}, "sites": [["Na", "2a", 0, 0, 0], ["Na", "4g", 0, 0.3307, 0], ["Sc", "2d", 0, 0.5, 0.5], ["Np", "4h", 0, 0.1663, 0.5], ["Se", "4i", 0.2627, 0, 0.731], ["Se", "8j", 0.2351, 0.3423, 0.7323]], "relaxed_in": "r²SCAN+rVV10", "starting_structure": "a calculated one from the Alexandria database"}, "ground_state": {"method": "r²SCAN+rVV10", "program": "dft", "energy_above_hull_meV_per_atom": 14, "magnetic_order": "ferromagnetic"}, "notes_on_the_results": {"notes": ["Every transition is moved up by 0.83 eV, which makes the least direct gap 1.70 eV, as in HSE06. The band gap in HSE06 is 1.35 eV, and without phonons nothing is absorbed between the two.", "The transition across r²SCAN+rVV10's least direct gap, at the zone-boundary point k = (0, 1, 0), is weak: its Kane energy 2|p|²/m is 0.90 eV, as a mean over polarisations. The first transition at that point whose mean Kane energy is 1 eV or more lies 2.13 eV higher.", "Some polarisation reaches 1 per μm at 1.70 eV, and at 2.16 eV all of them do, a spread of 0.46 eV. The first polarisation lies along a and the last perpendicular to the ab plane, 89° apart.", "Up to 9 eV, the mean ε₂, smoothed by 0.1 eV, has 5 peaks, of which the lowest in energy and the most prominent are 6.1 at 2.3 eV, 7.5 at 4.2 eV, 6.2 at 5.3 eV and 7.1 at 7.7 eV.", "Light of 589 nm lies above the direct gap, so the index there is the real part of a complex one, which we haven't tested and which can change fast with the wavelength. The mean index doesn't rise from 656 nm to 486, where it is 3.26 and 1.96, so it has no Abbe number.", "Sunlight (AM1.5G) offers 34.7 mA/cm² above the band gap of 1.35 eV, of which a film 500 nm thick on a mirror, with no reflection at its front, absorbs 22.4 by direct transitions. With only the radiative loss of a perfect absorber with that gap, a film's efficiency would be 21.5%. With so indirect a gap a real film also absorbs with a phonon's help, as silicon does, and could be far more efficient.", "The remaining notes are on the crystal's structure and ground state.", "The gap depends on the magnetic order: on the k-points of the final runs in r²SCAN+rVV10, an order with opposed spins at +1.6 meV per Np has a gap about 0.4 eV wider than the given order's."]}, "run_times": {"this_property": ["HSE06 single point with band energies, 2 runs (12 atoms, 3×3×3 k-mesh, bands at 7 k-points, spin-polarised): 12 to 25 min each on 16 vCPUs (Intel Xeon).", "PBEsol+U single point, 2 runs (12 atoms, 8 k-points, spin-polarised): 15 to 78 s each on 4 vCPUs (Intel Xeon).", "PBEsol+U search for the lowest filling of the orbitals (12 atoms, 8 k-points, spin-polarised, light settings): 4.0 min on 4 vCPUs (Intel Xeon).", "r²SCAN+rVV10 single point with independent-particle optics, 2 runs (12 atoms, 180 k-points, spin-polarised): 13 min (1 k-point for the optics, 48 empty bands) and 39 min (85 empty bands, k·p interpolation between the k-points) on 16 vCPUs (Intel Xeon).", "Together these used 24 vCPU-hours."]}}